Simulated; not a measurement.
{"formula": "Ca2Al2Sn2O9", "space_group": "Pbcn", "property": "spin–orbit splittings at the band edges", "method": {"name": "r²SCAN with spin–orbit coupling", "program": "dft", "known_error": "In our tests on 11 semiconductors with no atom heavier than tellurium, r²SCAN's split-off energies were typically 5% under the measured ones (in Carrier and Wei, arXiv:cond-mat/0403409), while its gaps are usually too narrow, and its spin splittings have had only one test against measurement (Sakano et al., arXiv:1205.3005)."}, "notes": ["The bands, and so the gap, were made self-consistent with spin–orbit coupling, with no atom moved.", "The crystal has an inversion, which with time reversal keeps every level twofold, so no band's spins are split.", "Coordinates of k are in the reciprocal axes of the conventional cell.", "The remaining notes are on the crystal's structure and ground state.", "The gap in r²SCAN is typically 20 to 30% too narrow, by our tests."], "values": {"r²SCAN_gap_without_the_coupling_eV": 3.78, "r²SCAN_gap_with_the_coupling_eV": 3.78, "valence_top_at": "near k = (0, 0.08, 0)", "conduction_bottom_at": "Γ", "valence_spin_splitting_meV": 0, "valence_spin_splitting_coefficient_α_eV_Å": 0, "conduction_spin_splitting_meV": 0, "conduction_spin_splitting_coefficient_α_eV_Å": 0}, "structure": {"cell": {"a": 8.995, "b": 5.5, "c": 14.914}, "sites": [["Ca", "8d", 0.0669, 0.1376, 0.1459], ["Al", "8d", 0.1568, 0.3093, 0.5286], ["Sn", "8d", 0.1554, 0.3661, 0.834], ["O", "4c", 0, 0.4732, 0.25], ["O", "8d", 0.0146, 0.2279, 0.9259], ["O", "8d", 0.1618, 0.3089, 0.4095], ["O", "8d", 0.1674, 0.0353, 0.7723], ["O", "8d", 0.2271, 0.4199, 0.0717]], "relaxed_in": "r²SCAN", "starting_structure": "a measured one from the Crystallography Open Database"}, "ground_state": {"method": "r²SCAN", "program": "dft", "energy_above_hull_meV_per_atom": 0, "magnetic_order": "none"}, "notes_on_the_results": {"notes": ["Without the coupling, neither edge is a threefold level that lies clear of the other bands, so no split-off energy is given."]}, "run_times": {"this_property": ["r²SCAN+SOC single point with band energies (60 atoms, 12 k-points, with a search for the band edges over many further k-points): 85 s on 16 vCPUs (AMD EPYC)."]}}